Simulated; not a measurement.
{"material": "amorphous Si₇₆B₂₄ oxynitride with 12% N", "nominal_atomic_percent": {"B": 8.65, "N": 7.67, "O": 56.27, "Si": 27.4}, "how_its_cells_were_made": "The learned potential PET-MAD-S 1.6 cooled 6 melts of about 98 atoms (starting temperature 4400 to 4500 K) at 120 K/ps, with its pressure corrected to DFT's, to 45% of their starting temperature, and then to 300 K in a few ps. VASP, in r²SCAN+rVV10 without spin, then relaxed each glass's atoms and volume at 0 K. Springs kept the hot anions from pairing. So fast a quench leaves more disorder than a real glass has, and the composition may really crystallise or unmix.", "caution": "Some of these results are doubtful; see the notes after them.", "cell": "Number 3 of 6. One cell's values scatter about the glass's.", "atoms_in_the_cell": {"B": 8, "N": 8, "O": 56, "Si": 28}, "structure": {"method": "A learned potential's quench, last relaxed in r²SCAN+rVV10 by our DFT code.", "cubic_cell_side_angstrom": 11.328, "positions_angstrom": {"B": [[8.22, 7.5, 4.16], [6.9, 6.71, 6.22], [9.57, 7.85, 1.92], [2.06, 2.72, 8.39], [7.17, 5.3, 11.09], [7.82, 8.58, 0.25], [2.59, 0.71, 7.37], [3.8, 0.32, 2.41]], "N": [[8.77, 7.57, 3.03], [2.94, 2.16, 7.39], [1.28, 0.41, 6.68], [7.8, 7.54, 5.48], [2.12, 7.92, 3.31], [1.77, 9.28, 1.3], [6.36, 6.21, 10.26], [0.92, 6.83, 8.05]], "O": [[6.63, 8.26, 0.89], [2.85, 6.76, 10.01], [6.01, 0.94, 0.97], [0.3, 0.97, 1.7], [2.94, 0.95, 1.62], [7.19, 6.6, 7.56], [1.14, 3.24, 2.69], [3.28, 7.03, 5.7], [4.81, 1.2, 3.15], [5.77, 6.19, 5.65], [2.45, 3.75, 9.19], [0.18, 4.17, 4.81], [2.27, 5.41, 3.9], [7.96, 4.28, 10.64], [9.88, 2.5, 2.89], [3.81, 10.37, 2.8], [5.42, 3.2, 1.24], [5.54, 9.85, 8.84], [0.55, 1.31, 4.3], [7.71, 9.03, 10.3], [3.13, 8.61, 8.26], [5.0, 2.27, 5.59], [7.69, 0.85, 6.87], [10.93, 7.6, 1.96], [3.32, 0.37, 5.09], [6.14, 11.25, 5.04], [0.61, 6.93, 5.35], [10.67, 2.63, 6.65], [8.55, 2.51, 8.71], [3.51, 9.98, 10.47], [1.21, 8.78, 10.02], [4.38, 6.86, 0.86], [1.41, 0.0, 10.9], [3.4, 11.19, 8.03], [8.91, 3.63, 5.04], [3.33, 4.6, 0.15], [1.5, 10.36, 4.02], [7.81, 9.18, 7.73], [2.62, 2.99, 4.81], [10.24, 5.4, 6.68], [6.39, 2.29, 10.07], [3.92, 2.13, 10.67], [1.55, 2.6, 0.08], [6.93, 5.64, 1.07], [1.73, 6.45, 1.01], [8.61, 10.03, 5.51], [8.56, 0.97, 4.46], [7.79, 11.32, 9.26], [10.1, 8.08, 6.79], [7.18, 2.58, 3.13], [3.84, 4.55, 6.43], [10.11, 0.51, 7.99], [4.7, 6.31, 8.01], [9.07, 8.39, 0.75], [0.87, 2.08, 8.65], [6.51, 4.3, 8.42]], "Si": [[7.16, 9.84, 9.05], [1.58, 3.99, 4.06], [7.74, 0.05, 5.48], [1.54, 1.12, 0.7], [8.56, 0.96, 8.23], [3.91, 9.87, 8.89], [5.94, 6.86, 0.49], [1.61, 0.29, 5.01], [10.31, 4.01, 5.86], [4.84, 0.86, 4.86], [8.67, 8.68, 6.46], [1.96, 9.8, 11.01], [0.09, 2.02, 2.91], [5.4, 2.12, 11.28], [7.39, 3.37, 9.41], [1.93, 7.68, 8.98], [0.03, 1.39, 7.43], [2.36, 9.54, 2.9], [8.64, 2.48, 3.92], [11.19, 6.81, 6.82], [1.18, 7.72, 1.83], [3.61, 3.02, 6.11], [6.15, 5.89, 8.61], [6.01, 2.04, 2.21], [4.34, 6.07, 6.44], [2.79, 3.32, 10.7], [2.05, 6.86, 4.64], [3.06, 6.19, 0.14]]}}, "density": {"method": "The volume that VASP's r²SCAN+rVV10 gave after the learned potential's quench.", "known_error": "It was 4% from the measured density (root mean square) in 45 oxide glasses and dense films.", "g_per_cm3": 2.15}, "thermal_conductivity": {"method": "Calculated by the harmonic theory of Allen and Feldman, in r²SCAN+rVV10 without spin, by our plane-wave PAW DFT code. That relaxed the cell's atoms again at its volume, to 0.003 eV/Å, and found its force constants by perturbation theory, at 500 eV and Γ. They were interpolated to 4×4×4 wavevectors, with the long-ranged forces of the Born charges. A mode's diffusivity sums its couplings to the others by the heat flux, and we gave that sum's delta function a Gaussian's standard deviation of 1.6 meV, which is four spacings of the lower half of the modes. The modes have Bose–Einstein statistics, and the structure is frozen at every temperature. Anharmonicity, the long free paths of sound waves, any electrons' heat and a film's interfaces are left out.", "known_error": "It usually reads low, and it failed its check on films. For about 55 bulk oxide glasses at room temperature, it gave a median 0.8 of the measured value, and 0.65 to 1.1 for eight in ten. About a quarter of those were measured as diffusivities, which we multiplied by our own heat capacities. For 19 oxide and nitride films the median was 0.8 too, but that range was 0.5 to 1.6, and it predicted the changes between one laboratory's films no better than assuming none. In–Zn and In–Ga–Zn oxides read 0.45 to 0.75, and no oxide of Hf or Zr could be checked. Other temperatures are nearly unchecked, and the cold values can be much lower still, as Si₃N₄'s was at 100 K.", "at_300_k_w_per_m_k": 0.829, "along_x_y_and_z_at_300_k_w_per_m_k": [0.863, 0.811, 0.814], "by_temperature_w_per_m_k": {"100 K": 0.395, "150 K": 0.558, "200 K": 0.676, "250 K": 0.763, "300 K": 0.829, "400 K": 0.922, "500 K": 0.981, "600 K": 1.02}}, "dielectric_response": {"method": "Perturbation theory in r²SCAN+rVV10 by our DFT code, on a shifted 2×2×2 mesh, with the ions' part from the harmonic modes at Γ. One soft mode can dominate that part in a cell.", "known_error": "These weren't themselves checked against measurements. In 356 oxide cells both constants were a median 2% above those of a method in VASP, whose static constant erred by about 25% against measured oxides. That one was 1.6 to 1.8 times too high for five of nine films with much La or Zr, and only 0.4 to 0.6 of the four highest measured constants, those of Nb₂O₅, SrTa₂O₆, LaLuO₃ and a bismuth borate.", "electronic_dielectric_constant": 2.26, "static_dielectric_constant": 3.91, "mean_born_charges_e": {"B": 2.07, "N": -1.89, "O": -1.62, "Si": 3.18}}, "notes_on_the_results": {"caution": ["In this cell, as last relaxed in r²SCAN+rVV10 by our DFT code, boron has only two neighbours within 2 Å at 1 of 8 sites. The learned potential's fast quench often leaves such atoms, which a real glass needn't have. In r²SCAN+rVV10, cells with them typically have a harmonic mode at 1,800 to 2,100 cm⁻¹, which cells without them lack."]}, "run_times": ["r²SCAN+rVV10 relaxation, perturbation theory with a field and Allen–Feldman sums in our DFT code (100 atoms): 495 s on 16 vCPUs (AMD EPYC)."]}